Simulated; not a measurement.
{"formula": "RuIrO4", "space_group": "I4_1md", "property": "relaxed structure and formation energy", "method": {"name": "r²SCAN", "program": "our DFT code", "known_error": "On oxides and halides in our tests, it missed measured formation enthalpies by 0.07 eV per atom and volumes by 1% on average. Its competing phases and elements may have used any of our builds. Put on one zero, their energies agreed within 0.13 meV per atom in nine of ten, but about one magnetic run in fifty ended in another state."}, "notes": ["A learned potential took the relaxation's first steps, and DFT finished it. No distortion of lower symmetry was looked for, except any that an order of spins or orbitals brings, so the crystal may be unstable against one.", "The values with spin–orbit coupling rest on a further run, with no atom moved and the spins started along c. All the others leave it out. In our tests on six compounds, our DFT code and VASP differed by 0.01 eV per atom on average in the coupling's effect on the formation energy.", "The hull is built from a list of measured and predicted phases of these elements, in the same method. Most of those were relaxed by a learned potential and then loosely by DFT, which in a few left the potential's cell as it was.", "In our tests the cohesive energies of 22 transition metals missed by 0.4 eV per atom on average, and a compound carries its elements' errors in proportion.", "The states at the Fermi level are averaged over about 0.1 eV.", "A label such as O1 counts that element's sites, in the structure's order.", "The formation energy is relative to hcp Ru, fcc Ir and O₂ molecules.", "Our list of phases has no other structure of this formula, so none was compared.", "Without a U, r²SCAN can turn an insulating oxide or halide with moments into a metal.", "The magnetic orders were compared without spin–orbit coupling, which is strong on Ru, and can change which is lowest.", "r²SCAN can give a metal moments that are too large, or that the real one lacks, and can choose the wrong order."], "structure": {"cell": {"a": 6.344, "c": 6.286}, "sites": [["Ru", "4a", 0, 0, 0], ["Ir", "4a", 0, 0, 0.4986], ["O", "8b", 0, 0.1926, 0.7502], ["O", "8b", 0, 0.1926, 0.2484]], "relaxed_in": "r²SCAN", "before_relaxation": {"source": "a calculated one from the Open Quantum Materials Database", "space_group": "I4_1md", "cell": {"a": 6.374, "c": 6.309}, "sites": [["Ru", "4a", 0, 0, 0], ["Ir", "4a", 0, 0, 0.4979], ["O", "8b", 0, 0.1924, 0.7494], ["O", "8b", 0, 0.1932, 0.2486]]}}, "values": {"formation_energy_eV_per_atom": -1.084, "energy_above_hull_meV_per_atom": 0, "cohesive_energy_eV_per_atom": 5.21, "band_gap_eV": 0.0, "states_at_fermi_level_per_eV_per_atom": 0.23, "unenhanced_sommerfeld_coefficient_mJ_per_K2_per_mol_of_atoms": 0.53, "density_g_per_cm3": 9.38, "volume_Å3_per_atom": 10.54, "magnetic_order": "antiferromagnetic", "kind_of_order_is_decided_in_this_method": true, "net_moment_μB_per_formula_unit": 0.0, "formation_energy_with_spin_orbit_eV_per_atom": -1.101, "band_gap_with_spin_orbit_eV": 0.0, "states_at_fermi_level_with_spin_orbit_per_eV_per_atom": 0.28, "dimensions_of_bonding": 3, "is_polar": true, "nearest_neighbours_Å": {"Ir–O": 1.95, "Ru–O": 1.95}, "neighbours": {"Ru": "6 O (2 at 1.95, 2 at 1.98 and 2 at 1.99 Å) [RuO₆ octahedron, angles 76 to 104°]", "Ir": "6 O (2 at 1.95, 2 at 1.99 and 2 at 2.00 Å) [IrO₆ octahedron, angles 75 to 104°]", "O1": "2 Ir at 1.95 and 2.00 Å and 1 Ru at 1.99 Å", "O2": "2 Ru at 1.95 and 1.98 Å and 1 Ir at 1.99 Å"}, "shortest_distances_of_other_pairs_Å": {"Ru–Ir": 3.13, "Ru–Ru": 3.54, "Ir–Ir": 3.54}, "lowest_mixture_of_other_formulas": [{"formula": "Ru2IrO6", "space_group": "P4_2/mnm", "share_of_atoms": 0.75, "formation_energy_eV_per_atom": -1.121, "structure_is_from": "our own calculations"}, {"formula": "IrO2", "space_group": "P4_2/mnm", "share_of_atoms": 0.25, "formation_energy_eV_per_atom": -0.949, "structure_is_from": "the Materials Project"}], "energy_above_that_mixture_meV_per_atom": -7}, "notes_on_the_results": {"notes": ["Through its 6 O, Ru shares edges with 2 Ir, and corners with 4 Ru (Ru–O–Ru 128°) and 4 Ir. Through its 6 O, Ir shares edges with 2 Ru, and corners with 4 Ru and 4 Ir (Ir–O–Ir 127°).", "The relaxed crystal is itself among the listed phases, one from OQMD.", "It has no gap, as the valence and conduction bands overlap, by at least 0.62 eV.", "With spin–orbit coupling it has no gap, as the valence and conduction bands overlap by at least 0.59 eV. Without it there is none, as they overlap by at least 0.62 eV. The two overlaps come from different k-points, so a change in them needn't all be the coupling's."]}, "run_times": {"relaxation_and_ground_state": ["The learned potential PET-MAD, first guess at the structure, which DFT may not use (12 atoms): 14 s on 4 vCPUs (AMD EPYC).", "Our DFT code, r²SCAN single point, 8 runs (12 atoms): from 8 s (6×6×6 k-mesh, light settings) to 20 s (6×6×6 k-mesh, spin-polarised, light settings) on 4 vCPUs (AMD EPYC), summing to 2.1 min.", "Our DFT code, r²SCAN single point, 2 runs (spin-polarised): 14 s (12 atoms, 9×9×9 k-mesh) and 16 s (24 atoms, 108 k-points, light settings) on 16 vCPUs (AMD EPYC).", "Our DFT code, r²SCAN relaxation, 5 runs (12 atoms, 7×7×7 k-mesh, spin-polarised, 5 steps): 15 to 24 s each on 16 vCPUs (AMD EPYC), summing to 91 s.", "Our DFT code, r²SCAN single point, 2 runs (24 atoms, 108 k-points, spin-polarised, light settings): 45 s to 2.1 min each on 16 vCPUs (AMD EPYC).", "Our DFT code, r²SCAN single point with band energies, 4 runs (12 atoms, 9×9×9 k-mesh, spin-polarised): from 18 s (bands at 34 k-points) to 84 s (bands at 1,034 k-points) on 16 vCPUs (AMD EPYC), summing to 2.5 min.", "Our DFT code, r²SCAN single point with density of states (12 atoms, 192 k-points, 1,536-point k-mesh for the density of states, spin-polarised): 20 s on 16 vCPUs (AMD EPYC).", "Our DFT code, r²SCAN+SOC single point with density of states (12 atoms, 192 k-points, 1,536-point k-mesh for the density of states): 88 s on 16 vCPUs (AMD EPYC).", "Our DFT code, r²SCAN+SOC single point with band energies (12 atoms, 192 k-points, bands at 19 k-points): 49 s on 16 vCPUs (AMD EPYC).", "Together these used 2.8 vCPU-hours."]}}